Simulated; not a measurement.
{"formula": "MnCO3", "space_group": "P2/c", "property": "orbital make-up of the electronic states", "method": {"name": "r²SCAN+U (U = 1.7 eV on Mn), with Löwdin's projections of the states", "program": "our DFT code", "known_error": "In our tests on eleven compounds of Cr to Ni, VASP's U, which acts on other orbitals than our DFT code's, gave the d states 1 to 9 points more of the valence edge, in one made the lowest empty state another band's, and moved the d states' centre up by up to 0.4 eV and the anion's p down by up to 0.6 in the five where those were compared, while another choice of orbitals often changes a share by 10 to 60% of itself."}, "notes": ["Our DFT code projects the states on free atoms' orbitals, made orthogonal by Löwdin's method, and our own script averages over energy, so counts and shares are approximate.", "A shell's centre is the mean energy of the middle 80% of its filled states, over all its element's atoms, and its marks are the means around their 10% and 90% points. Its count includes its share of the bonds, so a formally empty shell has one too.", "What a shell has below the lowest energy that is counted, as in the 2s bands of N, O and F, is left out, so its count can be short.", "Energies are from the valence-band top, and states are counted down to −12 eV. A shell may have gaps between its marks, so its centre is a mean and needn't be a level. Weight in a distant band can pull a mark far out, and the centre too.", "The U lowers the filled states of the shell that it acts on and raises the empty ones, so these figures depend on its size.", "The shares of the highest filled and the lowest empty state are means over any states that are degenerate with them. Those within 0.3 eV can differ, since a flatter band nearby can outweigh that state.", "The rest of the states lies in shells that aren't named, such as most elements' outer s, or in no orbital, as between the atoms. Most metals' empty p shells aren't projected on, so their neighbours' counts and shares take in part of that weight.", "The remaining notes are on the crystal's structure and ground state.", "A real form can lie above another if it is made at high pressure or temperature. DFT can also misrank two forms, as r²SCAN puts rutile above anatase, and hcp Co above bcc.", "In our tests on oxides of divalent Mn or Ni, the gap in r²SCAN with a U was mostly too narrow, by up to 1.8 eV.", "r²SCAN+U can choose the wrong magnetic order, or give one to a crystal that really has none."], "values": {"filled_shells": {"Mn 3d": {"electrons_per_atom": 5.2, "centre_eV": -2.24, "lower_mark_eV": -4.7, "upper_mark_eV": -0.5}, "C 2p": {"electrons_per_atom": 1.4, "centre_eV": -7.12, "lower_mark_eV": -7.9, "upper_mark_eV": -5.2}, "O 2p": {"electrons_per_atom": 4.9, "centre_eV": -4.32, "lower_mark_eV": -8.4, "upper_mark_eV": -1.3}}, "shares_within_0.3_eV_of_the_valence_band_top_percent": {"O 2p": 51, "Mn 3d": 46, "C 2p": 1, "the rest": 2}, "shares_within_0.3_eV_of_the_conduction_band_bottom_percent": {"Mn 3d": 33, "C 2p": 29, "O 2p": 14, "the rest": 25}, "shares_of_the_highest_filled_state_percent": {"Mn 3d": 51, "O 2p": 45, "the rest": 3}, "shares_of_the_lowest_empty_state_percent": {"C 2p": 33, "Mn 3d": 29, "O 2p": 13, "the rest": 25}}, "structure": {"cell": {"a": 3.81, "b": 4.796, "c": 6.105, "beta": 106.09}, "sites": [["Mn", "2e", 0, 0.1864, 0.25], ["C", "2f", 0.5, 0.6858, 0.25], ["O", "2f", 0.5, 0.4174, 0.25], ["O", "4g", 0.2365, 0.1789, 0.6158]], "relaxed_in": "r²SCAN+U (U = 1.7 eV on Mn)", "starting_structure": "a calculated one from the Open Quantum Materials Database"}, "ground_state": {"method": "r²SCAN+U", "program": "our DFT code", "energy_above_hull_meV_per_atom": 35, "magnetic_order": "antiferromagnetic"}, "notes_on_the_results": {"notes": ["The remaining notes are on the crystal's structure and ground state.", "The crystal's relaxation began in space group P-1 with 10 atoms in the primitive cell, and ended within 0.03 Å of the higher symmetry of space group P2/c.", "The crystal lies 35 meV per atom above another structure of this formula, a measured one (COD 2101387) in space group R-3c."]}, "run_times": {"this_property": ["Our DFT code, r²SCAN+U single point with density of states (20 atoms, 120 k-points, 960-point k-mesh for the density of states, spin-polarised): 1.8 min on 16 vCPUs (Intel Xeon)."]}}